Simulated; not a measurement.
{"formula": "Nb2CAs", "space_group": "P6_3/mmc", "property": "the optical frequencies, with the atoms that move in each", "method": {"name": "lattice dynamics at Γ, starting from the crystal as relaxed in optB86b-vdW", "program": "VASP 6.6.1", "run_in": "optB86b-vdW", "as_run": ["VASP calculated the vibrations at Γ from displacements in optB86b-vdW, for the relaxed crystal."], "in_general": "The harmonic frequencies at the zone centre of the primitive cell are calculated in the ground state's own method and magnetic order, for a metal or an insulator. They leave out the longitudinal shift, anharmonicity and the rest of the zone, so they can't show that a crystal is stable. Against 15 or more crystals' measurements, r²SCAN's and HSE06's highest frequency was typically 2 or 3% off, more if soft. Our DFT code gives the force constants, or VASP the forces on displaced atoms, from which our own scripts take them. The scripts impose the crystal's symmetry and the acoustic sum rule, and find the modes."}, "notes": ["VASP calculated the vibrations at Γ from displacements in optB86b-vdW, for the relaxed crystal."], "structure": {"cell": {"a": 3.325, "c": 11.928}, "sites": [["Nb", "4f", "1/3", "2/3", 0.5943], ["C", "2a", 0, 0, 0], ["As", "2c", "1/3", "2/3", 0.25]], "relaxed_in": "optB86b-vdW", "starting_structure": "a calculated one from the Materials Project"}, "values": {"lowest_optical_vibration_at_Γ_in_cm⁻¹": 113, "highest_vibration_at_Γ_without_the_longitudinal_shift_in_cm⁻¹": 615}, "notes_on_the_results": {"notes": ["Optical vibrations at Γ in cm⁻¹, each with the element that has the largest share of its kinetic energy: 113 (×2, 94% Nb), 133 (×2, 67% As), 151 (97% Nb), 189 (61% As), 198 (×2, 100% Nb), 201 (×2, 73% As), 234 (×2, 67% Nb), 257 (71% As), 274 (100% Nb), 289 (61% Nb), 536 (96% C), 538 (97% C), 607 (×2, 94% C), 615 (×2, 94% C).", "Each element's frequency in cm⁻¹, if one of its atoms moved in every primitive cell, all in step, with the other atoms held, as a root mean square over sites and directions: Nb 203, C 572 and As 193. That leaves out the forces between an atom and its own copies, the nearest 3.3 Å away, so an atom that moved alone could be far faster. The root mean square of all the frequencies at Γ, with the three acoustic ones as zero, is 334 cm⁻¹."]}, "run_times": {"this_calculation": ["VASP, optB86b-vdW forces in one displaced cell for Γ phonons, 5 runs (8 atoms, 1,125 k-points): 5.8 to 11 min each on 16 vCPUs, summing to 39 min."]}}